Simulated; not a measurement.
{"material": "Ti₂AlC on AlAs(001)", "family": "semiconductors under one contact", "design": {"semiconductor": "AlAs", "face": "(001)", "contact": "Ti2AlC"}, "name": "Ti₂AlC on AlAs(001)", "semiconductor": "AlAs", "semiconductor_face": "(001)", "contact": "Ti2AlC", "contact_structure": "MAX phase", "contact_space_group": "P6_3/mmc", "spin": "none, so any magnetic order is left out", "terminating_element": null, "segregated_element": null, "method": "Periodic cells of alternating semiconductor and contact, each with two interfaces and its own orientation of the contact, which takes the strain. The learned potential PET-MAD chose each cell's endings and arrangement. Our DFT code then relaxed all but the semiconductor's middle in r²SCAN (PAW, 480 eV). A barrier joins r²SCAN's Fermi level to the bulk's HSE06 band edges through the electrostatic potential in that middle, with spin–orbit coupling in the valence edge. It and the interface energy are means of the cell's two interfaces. The interface energy is against the bulk semiconductor and the strained contact, whose strain energy is the learned potential's, at the chemical potentials given, which are in the middle of any range that is left free, and against the pure element for any added atoms. That with no reservoir has each cell at the potentials that favour it least, of those that the two crystals allow. A relaxation has settled once its forces are under 0.12 eV/Å and the next step promises under 0.03 eV, or once they are under 0.35 eV/Å and two steps have gained under 0.03 eV.", "check_against_measurements": {"summary": "The calculated electron barriers were compared with 84 published values, for cleanly laid metals and a few silicides on 16 semiconductors, and their difference between two semiconductors under one contact was 0.42 eV off (root mean square), or 0.38 eV without two partly finished cases. Diamond, SiC, GaN and ZnO were then set aside, as their barriers had been 0.6 to 1.2 eV off in separate checks of changing the contact, and on the other eleven it was 0.30 eV off, against 0.58 eV for predicting none, with barriers that were 0.16 eV too low on average, and nearly 0.4 eV on ZnS, ZnTe and CdTe. The difference between two contacts on one III–V crystal was worse than predicting none, and so was that between two nitrides or other such compounds on Si or Ge. On Ge, counting a later comparison, six of the seven contacts that were calculated under 0.35 eV measure 0.49 to 0.60. The ordered alloys, InAs, GaSb, AlSb, AlP, BP, BAs, BeTe, CdSe, the polar faces of CdS, compound contacts on any of these but Si and Ge, hole barriers, interface energies and the effect of changing the face are unchecked.", "properties": {"electron barrier": {"bar": "missed, with an error in a change of 0.42 eV, against a bar of 0.40 and 1.50 for predicting no change, once two partly finished cases are counted", "least_change_taken_as_resolved": "0.45 eV"}}, "failed": {"a barrier's change between two contacts on one III–V crystal": "an error in a change of 0.22 eV, against a bar of 0.40 and 0.17 for predicting no change", "a barrier's change between two nitrides or other such compounds on Si or Ge": "an error in a change of 0.36 eV, against a bar of 0.40 and 0.26 for predicting no change"}}, "notes": ["with one cell, the barrier is that of the arrangement found, and another search could give a different one", "arsenic's chemical potential is against its layers as r²SCAN relaxed them, which lie much further apart than in grey arsenic", "every interface is clean and at 0 K; the search lets the outer 3 to 4 Å of each crystal mix, which for a reactive metal can take up most or all of the contact, as that may be only 11 Å thick", "the search is short and can miss the lowest arrangement, and the barriers have no image lowering or band bending", "the k-mesh is shifted to leave out the zone's centre, so states at a band's very edge aren't sampled; a negative barrier means that the Fermi level lies in the band, and its size is rough", "VASP supplied the band edges' small steps from the k-mesh to the true extrema, and the spin–orbit shift"], "electron_barrier_eV": 0.75, "hole_barrier_eV": 1.24, "hse06_band_gap_eV": 1.99, "interface_energy_J_per_m2": 0.51, "interface_energy_with_no_reservoir_J_per_m2": 1.5, "values_are": "means over the cells", "cells_without_a_result": 0, "barrier_standard_error_eV": 0.14, "barrier_standard_error_is": "from the 0.14 eV by which such a contact's cells usually scatter", "chemical_potentials_against_the_elements_eV": {"Al": -0.63, "As": -0.63, "Ti": -0.67, "C": -1.34}, "cells": [{"contact_face": "(0001)", "contact_strains_percent": [3.3, -3.5], "area_angstrom2": 96.7, "formula": "C48Al84As55Ti96", "electron_barrier_eV": 0.75, "hole_barrier_eV": 1.24, "interface_energy_J_per_m2": 0.51, "rough_electron_barriers_at_the_semiconductors_upper_and_lower_faces_from_the_field_in_its_middle_eV": [0.69, 0.81], "k_mesh": [4, 4, 1], "largest_force_eV_per_angstrom": 0.096, "relaxation_settled": true, "thickest_mixed_layer_angstrom": 0.0, "contact_atoms": 180, "contact_atoms_over_3.6_angstrom_from_the_semiconductors": 137, "structure_from_the_learned_potential": {"lattice_angstrom": [[4.014, 8.028, 0.0], [-8.028, 8.028, 0.0], [2.262, -1.467, 49.624]], "species": ["Ti", "Ti", "Ti", "Ti", "Ti", "Ti", "Ti", "Ti", "Ti", "Ti", "Ti", "Ti", "C", "C", "C", "C", "C", "C", "C", "C", "C", "C", "C", "C", "Ti", "Ti", "Ti", "Ti", "Ti", "Ti", "Ti", "Ti", "Ti", "Ti", "Ti", "Ti", "As", "As", "As", "As", "As", "As", "Al", "Al", "Al", "Al", "Al", "Al", "As", "As", "As", "As", "As", "As", "Al", "Al", "Al", "Al", "Al", "Al", "As", "As", "As", "As", "As", "As", "Al", "Al", "Al", "Al", "Al", "Al", "As", "As", "As", "As", "As", "As", "Al", "Al", "Al", "Al", "Al", "Al", "As", "As", "As", "As", "As", "As", "Al", "Al", "Al", "Al", "Al", "Al", "As", "As", "As", "As", "As", "As", "Al", "Al", "Al", "Al", "Al", "Al", "As", "As", "As", "As", "As", "As", "Al", "Al", "Al", "Al", "Al", "Al", "As", "As", "As", "As", "As", "As", "Al", "Al", "Al", "Al", "Al", "Al", "As", "As", "As", "As", "As", "As", "As", "Ti", "Ti", "Ti", "Ti", "Ti", "Ti", "Ti", "Ti", "Ti", "Ti", "Ti", "Ti", "C", "C", "C", "C", "C", "C", "C", "C", "C", "C", "C", "C", "Ti", "Ti", "Ti", "Ti", "Ti", "Ti", "Ti", "Ti", "Ti", "Ti", "Ti", "Ti", "Al", "Al", "Al", "Al", "Al", "Al", "Al", "Al", "Al", "Al", "Al", "Al", "Ti", "Ti", "Ti", "Ti", "Ti", "Ti", "Ti", "Ti", "Ti", "Ti", "Ti", "Ti", "C", "C", "C", "C", "C", "C", "C", "C", "C", "C", "C", "C", "Ti", "Ti", "Ti", "Ti", "Ti", "Ti", "Ti", "Ti", "Ti", "Ti", "Ti", "Ti", "Al", "Al", "Al", "Al", "Al", "Al", "Al", "Al", "Al", "Al", "Al", "Al", "Ti", "Ti", "Ti", "Ti", "Ti", "Ti", "Ti", "Ti", "Ti", "Ti", "Ti", "Ti", "C", "C", "C", "C", "C", "C", "C", "C", "C", "C", "C", "C", "Ti", "Ti", "Ti", "Ti", "Ti", "Ti", "Ti", "Ti", "Ti", "Ti", "Ti", "Ti", "Al", "Al", "Al", "Al", "Al", "Al", "Al", "Al", "Al", "Al", "Al", "Al"], "cartesian_positions_angstrom": [[-7.468, 7.906, -15.661], [1.554, 7.941, -15.638], [-4.467, 7.898, -15.637], [-6.137, 10.618, -15.634], [-1.11, 2.599, -15.624], [-1.462, 7.933, -15.618], [-3.139, 10.604, -15.618], [0.219, 5.256, -15.61], [-0.115, 10.615, -15.608], [-4.809, 13.269, -15.607], [-1.792, 13.256, -15.592], [-2.779, 5.233, -15.589], [-6.011, 8.767, -14.539], [3.037, 8.838, -14.529], [-3.339, 14.168, -14.489], [-0.001, 8.864, -14.489], [-3.031, 8.814, -14.485], [-4.342, 6.13, -14.476], [0.36, 3.49, -14.449], [1.682, 6.16, -14.446], [-1.329, 6.147, -14.437], [-4.698, 11.506, -14.438], [-1.678, 11.484, -14.428], [-2.652, 3.469, -14.417], [0.525, 1.675, -13.401], [0.128, 7.1, -13.386], [3.165, 7.094, -13.377], [-4.616, 9.698, -13.374], [-2.915, 7.047, -13.343], [1.505, 9.727, -13.318], [-1.596, 9.729, -13.304], [-3.247, 12.362, -13.293], [-4.209, 4.325, -13.287], [1.78, 4.41, -13.277], [-1.14, 4.336, -13.268], [-5.906, 7.014, -13.27], [-0.572, 2.22, -11.359], [-3.519, 10.402, -11.352], [-3.946, 13.981, -11.329], [-0.029, 10.272, -11.328], [-4.063, 6.031, -11.303], [0.044, 5.744, -11.293], [-6.021, 9.908, -10.595], [-2.01, 5.978, -9.918], [2.051, 5.944, -9.887], [-1.994, 14.03, -9.824], [-1.846, 10.094, -9.716], [1.783, 10.07, -9.699], [-5.994, 11.841, -8.71], [-6.039, 8.157, -8.699], [-1.972, 7.994, -8.504], [1.97, 7.971, -8.491], [-2.059, 4.065, -8.39], [-1.965, 12.086, -8.362], [-4.061, 8.082, -7.176], [0.078, 3.963, -7.169], [-7.993, 8.051, -7.152], [-4.083, 12.009, -7.133], [-0.003, 7.975, -7.032], [-4.011, 4.067, -6.945], [0.006, 1.998, -5.696], [0.014, 5.95, -5.684], [0.001, 10.015, -5.656], [-4.024, 6.116, -5.662], [-4.019, 10.033, -5.688], [-4.02, 14.049, -5.73], [-2.007, 14.048, -4.257], [-6.021, 10.034, -4.257], [2.007, 6.021, -4.257], [-2.007, 2.007, -4.257], [-2.007, 6.021, -4.257], [-2.007, 10.034, -4.257], [-6.021, 8.028, -2.838], [2.007, 4.014, -2.838], [2.007, 8.028, -2.838], [-2.007, 4.014, -2.838], [-2.007, 8.028, -2.838], [-2.007, 12.041, -2.838], [-4.014, 4.014, -1.419], [-4.014, 8.028, -1.419], [-4.014, 12.041, -1.419], [0.0, 0.0, -1.419], [0.0, 4.014, -1.419], [0.0, 8.028, -1.419], [-4.014, 6.021, 0.0], [-4.014, 10.034, 0.0], [-4.014, 14.048, 0.0], [0.0, 2.007, 0.0], [0.0, 6.021, 0.0], [0.0, 10.034, 0.0], [2.007, 10.034, 1.419], [-2.007, 6.021, 1.419], [-2.007, 10.034, 1.419], [-6.021, 6.021, 1.419], [-6.021, 10.034, 1.419], [2.007, 6.021, 1.419], [-2.007, 4.014, 2.838], [-2.007, 8.028, 2.838], [-2.007, 12.041, 2.838], [-6.021, 8.028, 2.838], [2.007, 4.014, 2.838], [2.007, 8.028, 2.838], [0.0, 0.0, 4.257], [0.0, 4.014, 4.257], [0.0, 8.028, 4.257], [-4.014, 4.014, 4.257], [-4.014, 8.028, 4.257], [-4.014, 12.041, 4.257], [-0.008, 2.024, 5.684], [0.008, 6.006, 5.696], [0.01, 10.05, 5.687], [-4.023, 6.012, 5.708], [-4.021, 10.033, 5.668], [-4.009, 14.037, 5.686], [-2.016, 10.027, 7.064], [-6.022, 10.019, 7.076], [2.023, 5.998, 7.106], [-2.0, 6.008, 7.109], [-2.003, 2.093, 7.113], [-2.027, 14.02, 7.129], [2.054, 8.069, 8.434], [-1.955, 8.037, 8.479], [-6.004, 8.034, 8.502], [-6.001, 11.991, 8.552], [-2.066, 11.975, 8.56], [-2.038, 4.071, 8.653], [0.098, 8.066, 9.869], [-0.004, 0.057, 9.878], [-3.964, 7.87, 9.899], [0.052, 4.051, 9.994], [-4.04, 11.961, 10.044], [-0.111, 12.039, 10.037], [0.636, 6.125, 11.338], [-4.139, 14.12, 11.354], [-4.922, 6.028, 11.365], [-3.977, 9.769, 11.393], [-0.144, 2.022, 11.392], [0.134, 9.983, 11.418], [-2.176, 6.421, 11.508], [3.751, 8.241, 13.361], [-1.962, 2.844, 13.373], [-5.238, 8.264, 13.38], [-2.291, 8.305, 13.392], [0.69, 8.245, 13.388], [2.36, 5.604, 13.42], [-2.595, 13.631, 13.439], [1.064, 2.9, 13.458], [-0.67, 5.593, 13.492], [-0.946, 10.962, 13.493], [-3.947, 10.968, 13.512], [-3.594, 5.586, 13.525], [2.265, 7.366, 14.507], [-6.743, 7.376, 14.51], [-3.734, 7.388, 14.562], [-0.748, 7.372, 14.564], [-5.408, 10.032, 14.566], [-0.393, 1.993, 14.572], [0.92, 4.68, 14.584], [-2.405, 10.06, 14.596], [-4.089, 12.752, 14.589], [0.598, 10.027, 14.594], [-2.074, 4.642, 14.618], [-1.066, 12.726, 14.635], [2.154, 9.117, 15.692], [-6.87, 9.122, 15.701], [-4.207, 14.519, 15.704], [0.815, 6.473, 15.724], [-0.861, 9.13, 15.731], [-0.526, 3.765, 15.732], [-3.866, 9.142, 15.738], [-5.208, 6.495, 15.736], [-5.546, 11.826, 15.736], [-2.196, 6.481, 15.754], [-3.526, 3.77, 15.763], [-2.538, 11.84, 15.764], [-2.327, 8.245, 18.013], [-0.651, 5.565, 18.008], [1.023, 2.878, 18.006], [-5.343, 8.252, 18.008], [-3.671, 5.576, 18.015], [-1.979, 2.863, 18.01], [3.694, 8.245, 17.997], [-2.674, 13.623, 18.007], [-0.989, 10.905, 18.019], [0.692, 8.238, 18.003], [2.355, 5.581, 17.999], [-4.007, 10.92, 18.016], [-2.196, 6.464, 20.289], [-0.523, 3.786, 20.289], [-6.88, 9.14, 20.292], [-5.208, 6.466, 20.29], [-3.533, 3.787, 20.288], [2.153, 9.137, 20.293], [-4.205, 14.494, 20.29], [-2.531, 11.818, 20.288], [-0.857, 9.138, 20.292], [0.814, 6.464, 20.289], [-5.542, 11.817, 20.289], [-3.869, 9.141, 20.291], [-3.747, 7.361, 21.437], [-2.074, 4.684, 21.435], [-0.402, 2.008, 21.438], [-6.758, 7.361, 21.438], [-1.071, 12.713, 21.435], [0.602, 10.036, 21.437], [2.273, 7.36, 21.438], [-4.082, 12.713, 21.435], [-2.409, 10.037, 21.436], [-0.736, 7.359, 21.436], [0.936, 4.684, 21.435], [-5.42, 10.037, 21.437], [-2.287, 8.258, 22.587], [-0.615, 5.582, 22.586], [1.058, 2.907, 22.587], [-5.297, 8.259, 22.588], [-3.625, 5.582, 22.586], [-1.952, 2.906, 22.587], [3.734, 8.258, 22.589], [-2.621, 13.61, 22.586], [-0.949, 10.935, 22.586], [0.723, 8.257, 22.588], [2.396, 5.582, 22.587], [-3.959, 10.935, 22.586], [-2.161, 6.485, 24.868], [-0.489, 3.81, 24.868], [-6.844, 9.161, 24.869], [-5.171, 6.485, 24.868], [-3.499, 3.81, 24.868], [2.187, 9.16, 24.869], [-4.168, 14.512, 24.869], [-2.496, 11.838, 24.868], [-0.823, 9.161, 24.868], [0.849, 6.484, 24.868], [-5.506, 11.837, 24.868], [-3.833, 9.161, 24.868], [-2.293, 8.255, 27.148], [-0.62, 5.58, 27.148], [1.052, 2.905, 27.147], [-5.303, 8.256, 27.148], [-3.631, 5.58, 27.148], [-1.958, 2.904, 27.146], [3.728, 8.256, 27.149], [-2.627, 13.608, 27.148], [-0.955, 10.931, 27.146], [0.718, 8.255, 27.148], [2.39, 5.581, 27.148], [-3.966, 10.932, 27.147], [-3.752, 7.358, 28.296], [-2.08, 4.682, 28.294], [-0.408, 2.007, 28.295], [-6.763, 7.359, 28.297], [-1.077, 12.71, 28.294], [0.595, 10.033, 28.294], [2.268, 7.359, 28.297], [-4.087, 12.711, 28.295], [-2.415, 10.034, 28.294], [-0.742, 7.358, 28.296], [0.93, 4.683, 28.295], [-5.425, 10.036, 28.294], [-2.2, 6.458, 29.446], [-0.53, 3.784, 29.444], [-6.886, 9.14, 29.445], [-5.212, 6.46, 29.447], [-3.54, 3.782, 29.443], [2.145, 9.138, 29.447], [-4.209, 14.49, 29.447], [-2.536, 11.811, 29.443], [-0.865, 9.137, 29.446], [0.808, 6.461, 29.447], [-5.547, 11.814, 29.445], [-3.875, 9.138, 29.444], [-2.336, 8.24, 31.722], [-0.65, 5.545, 31.728], [1.008, 2.898, 31.733], [-5.346, 8.251, 31.716], [-3.659, 5.532, 31.72], [-1.996, 2.889, 31.736], [3.685, 8.256, 31.73], [-2.673, 13.574, 31.719], [-0.994, 10.91, 31.733], [0.673, 8.247, 31.734], [2.345, 5.562, 31.727], [-4.008, 10.919, 31.729]]}, "structure_relaxed_in_r2scan": {"lattice_angstrom": [[4.014, 8.028, 0.0], [-8.028, 8.028, 0.0], [2.272, -1.463, 49.6]], "species": ["Ti", "Ti", "Ti", "Ti", "Ti", "Ti", "Ti", "Ti", "Ti", "Ti", "Ti", "Ti", "C", "C", "C", "C", "C", "C", "C", "C", "C", "C", "C", "C", "Ti", "Ti", "Ti", "Ti", "Ti", "Ti", "Ti", "Ti", "Ti", "Ti", "Ti", "Ti", "As", "As", "As", "As", "As", "As", "Al", "Al", "Al", "Al", "Al", "Al", "As", "As", "As", "As", "As", "As", "Al", "Al", "Al", "Al", "Al", "Al", "As", "As", "As", "As", "As", "As", "Al", "Al", "Al", "Al", "Al", "Al", "As", "As", "As", "As", "As", "As", "Al", "Al", "Al", "Al", "Al", "Al", "As", "As", "As", "As", "As", "As", "Al", "Al", "Al", "Al", "Al", "Al", "As", "As", "As", "As", "As", "As", "Al", "Al", "Al", "Al", "Al", "Al", "As", "As", "As", "As", "As", "As", "Al", "Al", "Al", "Al", "Al", "Al", "As", "As", "As", "As", "As", "As", "Al", "Al", "Al", "Al", "Al", "Al", "As", "As", "As", "As", "As", "As", "As", "Ti", "Ti", "Ti", "Ti", "Ti", "Ti", "Ti", "Ti", "Ti", "Ti", "Ti", "Ti", "C", "C", "C", "C", "C", "C", "C", "C", "C", "C", "C", "C", "Ti", "Ti", "Ti", "Ti", "Ti", "Ti", "Ti", "Ti", "Ti", "Ti", "Ti", "Ti", "Al", "Al", "Al", "Al", "Al", "Al", "Al", "Al", "Al", "Al", "Al", "Al", "Ti", "Ti", "Ti", "Ti", "Ti", "Ti", "Ti", "Ti", "Ti", "Ti", "Ti", "Ti", "C", "C", "C", "C", "C", "C", "C", "C", "C", "C", "C", "C", "Ti", "Ti", "Ti", "Ti", "Ti", "Ti", "Ti", "Ti", "Ti", "Ti", "Ti", "Ti", "Al", "Al", "Al", "Al", "Al", "Al", "Al", "Al", "Al", "Al", "Al", "Al", "Ti", "Ti", "Ti", "Ti", "Ti", "Ti", "Ti", "Ti", "Ti", "Ti", "Ti", "Ti", "C", "C", "C", "C", "C", "C", "C", "C", "C", "C", "C", "C", "Ti", "Ti", "Ti", "Ti", "Ti", "Ti", "Ti", "Ti", "Ti", "Ti", "Ti", "Ti", "Al", "Al", "Al", "Al", "Al", "Al", "Al", "Al", "Al", "Al", "Al", "Al"], "cartesian_positions_angstrom": [[-7.465, 7.914, -15.652], [1.558, 7.946, -15.619], [-4.459, 7.902, -15.63], [-6.129, 10.621, -15.634], [-1.098, 2.604, -15.616], [-1.455, 7.934, -15.595], [-3.138, 10.605, -15.61], [0.225, 5.271, -15.584], [-0.105, 10.614, -15.591], [-4.807, 13.275, -15.585], [-1.789, 13.261, -15.579], [-2.774, 5.243, -15.57], [-6.004, 8.768, -14.535], [3.049, 8.847, -14.517], [-3.346, 14.18, -14.466], [0.005, 8.872, -14.472], [-3.034, 8.82, -14.464], [-4.343, 6.14, -14.457], [0.364, 3.489, -14.433], [1.68, 6.165, -14.394], [-1.323, 6.154, -14.401], [-4.688, 11.503, -14.423], [-1.676, 11.481, -14.415], [-2.65, 3.472, -14.39], [0.542, 1.671, -13.376], [0.122, 7.12, -13.347], [3.162, 7.113, -13.349], [-4.622, 9.698, -13.354], [-2.925, 7.058, -13.323], [1.514, 9.728, -13.32], [-1.598, 9.735, -13.301], [-3.244, 12.367, -13.291], [-4.217, 4.327, -13.284], [1.786, 4.391, -13.268], [-1.133, 4.34, -13.27], [-5.91, 7.026, -13.281], [-0.594, 2.215, -11.364], [-3.52, 10.425, -11.354], [-3.939, 13.974, -11.326], [-0.038, 10.207, -11.327], [-4.057, 6.031, -11.297], [0.044, 5.702, -11.283], [-6.038, 9.868, -10.694], [-2.002, 5.99, -9.933], [2.045, 5.952, -9.898], [-1.992, 14.012, -9.827], [-1.851, 10.082, -9.725], [1.768, 10.071, -9.701], [-5.994, 11.834, -8.726], [-6.041, 8.149, -8.706], [-1.979, 7.992, -8.489], [1.972, 7.974, -8.482], [-2.054, 4.072, -8.393], [-1.968, 12.074, -8.358], [-4.074, 8.077, -7.178], [0.088, 3.968, -7.18], [-7.987, 8.049, -7.154], [-4.095, 12.01, -7.139], [-0.002, 7.977, -7.033], [-4.009, 4.068, -6.953], [0.006, 2.003, -5.691], [0.011, 5.952, -5.675], [0.002, 10.017, -5.65], [-4.024, 6.114, -5.653], [-4.02, 10.033, -5.682], [-4.02, 14.048, -5.719], [-2.007, 14.048, -4.257], [-6.021, 10.034, -4.257], [2.007, 6.021, -4.257], [-2.007, 2.007, -4.257], [-2.007, 6.021, -4.257], [-2.007, 10.034, -4.257], [-6.021, 8.028, -2.838], [2.007, 4.014, -2.838], [2.007, 8.028, -2.838], [-2.007, 4.014, -2.838], [-2.007, 8.028, -2.838], [-2.007, 12.041, -2.838], [-4.014, 4.014, -1.419], [-4.014, 8.028, -1.419], [-4.014, 12.041, -1.419], [0.0, 0.0, -1.419], [0.0, 4.014, -1.419], [0.0, 8.028, -1.419], [-4.014, 6.021, 0.0], [-4.014, 10.034, 0.0], [-4.014, 14.048, 0.0], [0.0, 2.007, 0.0], [0.0, 6.021, 0.0], [0.0, 10.034, 0.0], [2.007, 10.034, 1.419], [-2.007, 6.021, 1.419], [-2.007, 10.034, 1.419], [-6.021, 6.021, 1.419], [-6.021, 10.034, 1.419], [2.007, 6.021, 1.419], [-2.007, 4.014, 2.838], [-2.007, 8.028, 2.838], [-2.007, 12.041, 2.838], [-6.021, 8.028, 2.838], [2.007, 4.014, 2.838], [2.007, 8.028, 2.838], [0.0, 0.0, 4.257], [0.0, 4.014, 4.257], [0.0, 8.028, 4.257], [-4.014, 4.014, 4.257], [-4.014, 8.028, 4.257], [-4.014, 12.041, 4.257], [-0.007, 2.028, 5.682], [0.008, 6.005, 5.692], [0.01, 10.054, 5.684], [-4.027, 6.011, 5.702], [-4.023, 10.035, 5.662], [-4.015, 14.037, 5.68], [-2.02, 10.032, 7.071], [-6.02, 10.037, 7.089], [2.022, 5.992, 7.12], [-2.003, 6.004, 7.112], [-2.003, 2.095, 7.124], [-2.035, 14.016, 7.134], [2.049, 8.068, 8.438], [-1.956, 8.032, 8.471], [-6.0, 8.036, 8.49], [-6.006, 12.002, 8.58], [-2.093, 11.981, 8.569], [-2.05, 4.074, 8.673], [0.093, 8.044, 9.889], [0.004, 0.064, 9.887], [-3.964, 7.867, 9.893], [0.042, 4.062, 10.045], [-4.052, 11.941, 10.118], [-0.14, 12.008, 10.054], [0.697, 6.124, 11.342], [-4.067, 14.151, 11.361], [-4.884, 6.019, 11.346], [-3.986, 9.734, 11.388], [-0.162, 2.011, 11.394], [0.064, 9.948, 11.432], [-2.187, 6.407, 11.505], [3.739, 8.262, 13.362], [-1.957, 2.846, 13.399], [-5.236, 8.28, 13.387], [-2.29, 8.31, 13.384], [0.708, 8.254, 13.386], [2.388, 5.577, 13.4], [-2.591, 13.608, 13.432], [1.069, 2.91, 13.456], [-0.65, 5.566, 13.467], [-0.953, 10.972, 13.509], [-3.95, 10.975, 13.492], [-3.587, 5.566, 13.513], [2.277, 7.345, 14.488], [-6.742, 7.373, 14.478], [-3.728, 7.381, 14.54], [-0.733, 7.363, 14.53], [-5.405, 10.038, 14.56], [-0.391, 2.001, 14.568], [0.929, 4.68, 14.563], [-2.404, 10.065, 14.586], [-4.075, 12.748, 14.58], [0.603, 10.03, 14.589], [-2.063, 4.64, 14.598], [-1.055, 12.728, 14.625], [2.159, 9.115, 15.688], [-6.867, 9.128, 15.691], [-4.19, 14.515, 15.69], [0.828, 6.465, 15.705], [-0.855, 9.127, 15.717], [-0.513, 3.768, 15.729], [-3.857, 9.147, 15.724], [-5.197, 6.498, 15.716], [-5.531, 11.828, 15.728], [-2.183, 6.482, 15.733], [-3.512, 3.771, 15.76], [-2.528, 11.843, 15.761], [-2.356, 8.224, 17.994], [-0.676, 5.542, 17.991], [1.001, 2.864, 17.995], [-5.376, 8.238, 17.99], [-3.703, 5.56, 17.997], [-2.007, 2.85, 17.999], [3.665, 8.226, 17.981], [-2.706, 13.604, 17.994], [-1.024, 10.895, 18.006], [0.655, 8.218, 17.984], [2.335, 5.559, 17.985], [-4.034, 10.91, 18.002], [-2.193, 6.465, 20.277], [-0.52, 3.788, 20.278], [-6.876, 9.142, 20.28], [-5.204, 6.468, 20.279], [-3.529, 3.789, 20.275], [2.155, 9.139, 20.279], [-4.201, 14.495, 20.278], [-2.529, 11.819, 20.276], [-0.856, 9.14, 20.28], [0.818, 6.465, 20.276], [-5.538, 11.818, 20.278], [-3.867, 9.143, 20.279], [-3.747, 7.362, 21.425], [-2.074, 4.686, 21.425], [-0.402, 2.01, 21.426], [-6.758, 7.362, 21.427], [-1.07, 12.714, 21.424], [0.602, 10.037, 21.425], [2.273, 7.361, 21.427], [-4.082, 12.715, 21.426], [-2.409, 10.038, 21.426], [-0.736, 7.361, 21.425], [0.936, 4.686, 21.426], [-5.42, 10.039, 21.428], [-2.291, 8.258, 22.573], [-0.618, 5.582, 22.573], [1.054, 2.907, 22.574], [-5.3, 8.258, 22.574], [-3.628, 5.583, 22.573], [-1.956, 2.906, 22.574], [3.73, 8.259, 22.574], [-2.625, 13.61, 22.574], [-0.952, 10.935, 22.572], [0.719, 8.258, 22.574], [2.392, 5.583, 22.574], [-3.963, 10.935, 22.574], [-2.124, 6.5, 24.86], [-0.452, 3.825, 24.86], [-6.805, 9.178, 24.861], [-5.135, 6.499, 24.861], [-3.463, 3.827, 24.859], [2.224, 9.176, 24.86], [-4.131, 14.527, 24.861], [-2.458, 11.853, 24.86], [-0.785, 9.176, 24.86], [0.886, 6.501, 24.86], [-5.469, 11.853, 24.86], [-3.796, 9.178, 24.861], [-2.292, 8.257, 27.146], [-0.62, 5.582, 27.145], [1.054, 2.906, 27.145], [-5.302, 8.258, 27.146], [-3.63, 5.581, 27.145], [-1.958, 2.906, 27.145], [3.729, 8.258, 27.146], [-2.626, 13.61, 27.146], [-0.955, 10.933, 27.145], [0.718, 8.257, 27.145], [2.391, 5.583, 27.145], [-3.965, 10.933, 27.145], [-3.748, 7.361, 28.294], [-2.076, 4.685, 28.294], [-0.404, 2.01, 28.292], [-6.758, 7.362, 28.295], [-1.072, 12.713, 28.294], [0.6, 10.036, 28.292], [2.273, 7.363, 28.294], [-4.083, 12.714, 28.293], [-2.41, 10.036, 28.294], [-0.738, 7.361, 28.293], [0.935, 4.686, 28.292], [-5.42, 10.038, 28.295], [-2.192, 6.463, 29.441], [-0.521, 3.789, 29.439], [-6.879, 9.144, 29.441], [-5.203, 6.464, 29.443], [-3.532, 3.786, 29.438], [2.153, 9.143, 29.442], [-4.202, 14.494, 29.442], [-2.53, 11.816, 29.439], [-0.856, 9.141, 29.442], [0.816, 6.465, 29.439], [-5.54, 11.819, 29.44], [-3.867, 9.14, 29.441], [-2.356, 8.218, 31.715], [-0.667, 5.529, 31.721], [0.984, 2.892, 31.732], [-5.377, 8.237, 31.711], [-3.679, 5.515, 31.711], [-2.018, 2.882, 31.734], [3.66, 8.239, 31.724], [-2.704, 13.561, 31.717], [-1.034, 10.906, 31.732], [0.66, 8.222, 31.73], [2.321, 5.554, 31.728], [-4.038, 10.911, 31.729]]}}], "notes_on_the_results": {"notes": ["the search could add or remove atoms at the chemical potentials given, as if from a reservoir, and the interface energy includes what that gained; had the two crystals been their only source, with pure elements left over, the same cells would give 1.50 J/m², or less if those elements reacted in turn"]}, "run_times": ["structure search with the learned potential PET-MAD, 2 runs (283 to 345 atoms): 1,272 to 2,144 s each on 16 vCPUs (AMD EPYC).", "r²SCAN relaxation in our DFT code (283 atoms): 398 s on 60 vCPUs (Intel Xeon).", "r²SCAN single point in our DFT code (283 atoms): 1,341 s on 60 vCPUs (AMD EPYC)."]}